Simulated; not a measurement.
{"series": "CH3CH(CH3)NC(CH3)NC(CH2)CH3* → CH3CH(CH3)NC(CH3)NC(CH)CH3* + H*, on the clean faces of conductors", "what_changes": "the face", "about": "These values are gathered from the members' own records, and the series may have further members that aren't given here. A pair of members is compared in the methods that have both. The methods disagree on it if two put it in opposite orders, each by more than any stated margin, and it's otherwise too close to tell if one is within that margin. Signs are counted likewise. A percentage is null where the mean size is within the margin. Agreement between methods doesn't show that they're right.", "quantities": [{"quantity": "the reaction's energy, in eV", "methods_and_checks": ["Plane-wave PAW DFT. rev-vdW-DF2 made the structures and vibrations, from starts that learned potentials proposed, and r²SCAN+rVV10, optB88-vdW and RPBE are single points on those structures. optB88-vdW is close kin to rev-vdW-DF2, so their agreement shows little, and RPBE has no dispersion, so it binds large fragments too weakly. A star marks what is adsorbed. Each fragment is alone in its cell on a clean face, where a film that grows is crowded and rough. Energies are electronic, with no zero-point energy unless they say so. Against 9 binding energies of H, O and small molecules on Ru, Rh and Ir, derived from measurements, the mean absolute error was 0.33 eV (29% of the mean size) in rev-vdW-DF2, 0.49 (43%) in r²SCAN+rVV10, 0.33 (29%) in optB88-vdW and 0.29 (25%) in RPBE. In rev-vdW-DF2, all of them were too strong. RPBE's error is mostly that of NH₃ and two alkanes, which it binds too weakly or not at all. In rev-vdW-DF2, 7 differences between them of over 0.2 eV (0.61 on average) were 25% off, and 100% had the right sign. So rev-vdW-DF2 missed our pass mark (0.2 eV and 25%, with differences under 50% off and 85% right in sign). Trends between faces are barely tested. No measured case had a halogen, a precursor or a large ligand, or was on Mo or a compound."], "members": [{"member": "CoSi(100)", "rev-vdW-DF2": 1.05, "r²SCAN+rVV10": 1.06, "optB88-vdW": 1.15, "RPBE": 1.47}, {"member": "NiAl(110)", "rev-vdW-DF2": -0.14, "r²SCAN+rVV10": -0.23, "optB88-vdW": -0.14, "RPBE": -0.01}], "agreement": {"margin": 0.05, "all methods but RPBE": {"on_each_member's_sign": {"agree": 2, "disagree": 0}, "on_each_pair's_order": {"agree": 1, "disagree": 0}}, "all methods": {"on_each_member's_sign": {"agree": 1, "disagree": 0, "too_close_to_tell": 1}, "on_each_pair's_order": {"agree": 1, "disagree": 0}}, "r²SCAN+rVV10 against rev-vdW-DF2": {"on_each_member's_sign": {"agree": 2, "disagree": 0}, "on_each_pair's_order": {"agree": 1, "disagree": 0}, "mean_difference": -0.04, "mean_absolute_difference_as_percent_of_the_mean_size": 8.4, "mean_absolute_difference_in_changes_between_members_as_percent_of_their_mean_size": 8.4}, "optB88-vdW against rev-vdW-DF2": {"on_each_member's_sign": {"agree": 2, "disagree": 0}, "on_each_pair's_order": {"agree": 1, "disagree": 0}, "mean_difference": 0.05, "mean_absolute_difference_as_percent_of_the_mean_size": 8.4, "mean_absolute_difference_in_changes_between_members_as_percent_of_their_mean_size": 8.4}, "RPBE against rev-vdW-DF2": {"on_each_member's_sign": {"agree": 1, "disagree": 0, "too_close_to_tell": 1}, "on_each_pair's_order": {"agree": 1, "disagree": 0}, "mean_difference": 0.275, "mean_absolute_difference_as_percent_of_the_mean_size": 46.2, "mean_absolute_difference_in_changes_between_members_as_percent_of_their_mean_size": 24.4}}}, {"quantity": "the barrier, as the rise from the reactants to the highest of them, the top and the products, in eV", "methods_and_checks": ["Plane-wave PAW DFT. rev-vdW-DF2 made the structures and vibrations, from starts that learned potentials proposed, and r²SCAN+rVV10, optB88-vdW and RPBE are single points on those structures. optB88-vdW is close kin to rev-vdW-DF2, so their agreement shows little, and RPBE has no dispersion, so it binds large fragments too weakly. A star marks what is adsorbed. Each fragment is alone in its cell on a clean face, where a film that grows is crowded and rough. Energies are electronic, with no zero-point energy unless they say so. Against 15 barriers of small molecules on Ru, Rh, Ir and NiAl, derived from measurements (three are those of functionals that match molecular beams, one of them RPBE), the mean absolute error was 0.41 eV (46% of the mean size) in rev-vdW-DF2, 0.50 (55%) in r²SCAN+rVV10, 0.35 (39%) in optB88-vdW and 0.16 (18%) in RPBE. On average rev-vdW-DF2 put the 7 from the gas 0.56 eV (77%) too low, the 5 splittings on the surface 0.29 eV (31%) too low and the 3 recombinations 0.28 eV (22%) too high. In rev-vdW-DF2, 29 differences between them of over 0.2 eV (0.87 on average) were 58% off, and 86% had the right sign. So rev-vdW-DF2 missed our pass mark (0.2 eV and 25%, with differences under 50% off and 85% right in sign). RPBE met it. Trends between faces are barely tested. No measured case had a halogen, a precursor or a large ligand, or was on Mo or a silicide."], "members": [{"member": "CoSi(100)", "rev-vdW-DF2": 1.28, "r²SCAN+rVV10": 1.36, "optB88-vdW": 1.29, "RPBE": 1.47}, {"member": "NiAl(110)", "rev-vdW-DF2": 0.75, "r²SCAN+rVV10": 0.76, "optB88-vdW": 0.78, "RPBE": 0.84}], "agreement": {"margin": 0.05, "all methods but RPBE": {"on_each_member's_sign": {"agree": 2, "disagree": 0}, "on_each_pair's_order": {"agree": 1, "disagree": 0}}, "all methods": {"on_each_member's_sign": {"agree": 2, "disagree": 0}, "on_each_pair's_order": {"agree": 1, "disagree": 0}}, "r²SCAN+rVV10 against rev-vdW-DF2": {"on_each_member's_sign": {"agree": 2, "disagree": 0}, "on_each_pair's_order": {"agree": 1, "disagree": 0}, "mean_difference": 0.045, "mean_absolute_difference_as_percent_of_the_mean_size": 4.4, "mean_absolute_difference_in_changes_between_members_as_percent_of_their_mean_size": 13.2}, "optB88-vdW against rev-vdW-DF2": {"on_each_member's_sign": {"agree": 2, "disagree": 0}, "on_each_pair's_order": {"agree": 1, "disagree": 0}, "mean_difference": 0.02, "mean_absolute_difference_as_percent_of_the_mean_size": 2.0, "mean_absolute_difference_in_changes_between_members_as_percent_of_their_mean_size": 3.8}, "RPBE against rev-vdW-DF2": {"on_each_member's_sign": {"agree": 2, "disagree": 0}, "on_each_pair's_order": {"agree": 1, "disagree": 0}, "mean_difference": 0.14, "mean_absolute_difference_as_percent_of_the_mean_size": 13.8, "mean_absolute_difference_in_changes_between_members_as_percent_of_their_mean_size": 18.9}}}]}